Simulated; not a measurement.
{"series": "the step H in the O vacancy → the vacancy + H on a nearby anion, in a cell of charge +1, at the O vacancy of amorphous In₃GaZn₂O₈ in a stack of amorphous Al₂O₃ on amorphous In₃GaZn₂O₈, by its depth at interface 2, amorphous In₃GaZn₂O₈ over amorphous Al₂O₃", "what_changes": "its depth, and with it the local bonds and strain, which differ from site to site", "about": "These values are gathered from the members' own records, and the series may have further members that aren't given here. A pair of members is compared in the methods that have both. The methods disagree on it if two put it in opposite orders, each by more than any stated margin, and it's otherwise too close to tell if one is within that margin. Signs are counted likewise. A percentage is null where the mean size is within the margin. Agreement between methods doesn't show that they're right.", "quantities": [{"quantity": "the barrier from the start, in eV", "methods_and_checks": ["Plane-wave PAW DFT, with waves that fade out about a cutoff of 510 eV and end at 561, the one k-point (¼, ¼, ¼) and 0.01 eV of Gaussian smearing. A learned potential proposed each route, and r²SCAN and HSE06 each relaxed its ends and its elastic band, unless a member's note says otherwise. The other hybrids are single points on HSE06's path, and the other functionals on r²SCAN's. Each member has its own lowest route, so the partner atoms can differ, as well as what the series changes. A route has a start and an end. Each is this route's own local minimum, with the reactants or the products side by side, and their lowest form can lie well under it. Against 10 measured activation energies of H₂'s reaction with dangling bonds and of the H's loss, with zero-point terms, HSE06 was 0.35 eV off on average (16% of their size). That missed our marks, but beat predicting no change between like cases. The others' mean misses were: HISS 0.36 eV (17%), r²SCAN 0.39 eV (18%). At the Si and Ge of a channel, its barriers counted from H₂ in the gas were on average 0.33 eV too low (21%), and its energies to free an H atom 0.48 eV too high (18%). Some of the measured barriers count from H₂ dissolved in the oxide, which could move that first error by 0.1 eV (6%) either way. Those are all in Si, SiGe, SiC or SiO₂, and no other material's, passivant's or step's energy was checked."], "members": [{"member": "at a depth of 0.6 Å (O135, which was bonded to one Al, one Ga and one In)", "note": "In r²SCAN another route's end, with the products placed otherwise, lies 0.21 eV under this one's, so the barrier from there is that much higher.", "HSE06": 1.57, "HISS": 1.85, "r²SCAN": 1.51}, {"member": "at a depth of 1.7 Å (O109, which was bonded to two In and two Zn)", "HSE06": 1.65, "HISS": 1.94, "r²SCAN": 1.52}, {"member": "at a depth of 2.4 Å (O76, which was bonded to two In, one Ga and one Zn)", "note": "In HSE06 and r²SCAN an atom over 5 Å away moves by over 0.4 Å between the ends, so the energies may include a change in the stack itself. In r²SCAN the program warned that an end may lie above its minimum, which would make the barrier from it too low. The two paths differ in whether Al170–O222 changes, so some of the functionals' spread may come from that.", "HSE06": 0.97, "HISS": 1.26, "r²SCAN": 0.91}, {"member": "at a depth of 6.6 Å (O95, which was bonded to three In and one Zn)", "note": "In r²SCAN the program warned that an end may lie above its minimum, which would make the barrier from it too low. The two paths differ in whether In38–O132 and Zn43–O104 change, so some of the functionals' spread may come from that.", "HSE06": 0.87, "HISS": 1.21, "r²SCAN": 0.69}], "agreement": {"margin": 0.05, "all methods": {"on_each_member's_sign": {"agree": 4, "disagree": 0}, "on_each_pair's_order": {"agree": 4, "disagree": 0, "too_close_to_tell": 2}}, "HISS against HSE06": {"on_each_member's_sign": {"agree": 4, "disagree": 0}, "on_each_pair's_order": {"agree": 5, "disagree": 0, "too_close_to_tell": 1}, "mean_difference": 0.3, "mean_absolute_difference_as_percent_of_the_mean_size": 23.7, "mean_absolute_difference_in_changes_between_members_as_percent_of_their_mean_size": 6.1}, "r²SCAN against HSE06": {"on_each_member's_sign": {"agree": 4, "disagree": 0}, "on_each_pair's_order": {"agree": 5, "disagree": 0, "too_close_to_tell": 1}, "mean_difference": -0.107, "mean_absolute_difference_as_percent_of_the_mean_size": 8.5, "mean_absolute_difference_in_changes_between_members_as_percent_of_their_mean_size": 14.6}}}, {"quantity": "the reverse barrier, in eV", "methods_and_checks": ["Plane-wave PAW DFT, with waves that fade out about a cutoff of 510 eV and end at 561, the one k-point (¼, ¼, ¼) and 0.01 eV of Gaussian smearing. A learned potential proposed each route, and r²SCAN and HSE06 each relaxed its ends and its elastic band, unless a member's note says otherwise. The other hybrids are single points on HSE06's path, and the other functionals on r²SCAN's. Each member has its own lowest route, so the partner atoms can differ, as well as what the series changes. A route has a start and an end. Each is this route's own local minimum, with the reactants or the products side by side, and their lowest form can lie well under it. Against 10 measured activation energies of H₂'s reaction with dangling bonds and of the H's loss, with zero-point terms, HSE06 was 0.35 eV off on average (16% of their size). That missed our marks, but beat predicting no change between like cases. The others' mean misses were: HISS 0.36 eV (17%), r²SCAN 0.39 eV (18%). At the Si and Ge of a channel, its barriers counted from H₂ in the gas were on average 0.33 eV too low (21%), and its energies to free an H atom 0.48 eV too high (18%). Some of the measured barriers count from H₂ dissolved in the oxide, which could move that first error by 0.1 eV (6%) either way. Those are all in Si, SiGe, SiC or SiO₂, and no other material's, passivant's or step's energy was checked."], "members": [{"member": "at a depth of 0.6 Å (O135, which was bonded to one Al, one Ga and one In)", "note": "In r²SCAN another route's end, with the products placed otherwise, lies 0.21 eV under this one's, so the barrier from there is that much higher.", "HSE06": 0.74, "HISS": 0.87, "r²SCAN": 0.51}, {"member": "at a depth of 1.7 Å (O109, which was bonded to two In and two Zn)", "HSE06": 1.75, "HISS": 1.91, "r²SCAN": 1.58}, {"member": "at a depth of 2.4 Å (O76, which was bonded to two In, one Ga and one Zn)", "note": "In HSE06 and r²SCAN an atom over 5 Å away moves by over 0.4 Å between the ends, so the energies may include a change in the stack itself. In r²SCAN the program warned that an end may lie above its minimum, which would make the barrier from it too low. The two paths differ in whether Al170–O222 changes, so some of the functionals' spread may come from that.", "HSE06": 1.15, "HISS": 1.24, "r²SCAN": 1.05}], "agreement": {"margin": 0.05, "all methods": {"on_each_member's_sign": {"agree": 3, "disagree": 0}, "on_each_pair's_order": {"agree": 3, "disagree": 0}}, "HISS against HSE06": {"on_each_member's_sign": {"agree": 3, "disagree": 0}, "on_each_pair's_order": {"agree": 3, "disagree": 0}, "mean_difference": 0.127, "mean_absolute_difference_as_percent_of_the_mean_size": 10.4, "mean_absolute_difference_in_changes_between_members_as_percent_of_their_mean_size": 6.9}, "r²SCAN against HSE06": {"on_each_member's_sign": {"agree": 3, "disagree": 0}, "on_each_pair's_order": {"agree": 3, "disagree": 0}, "mean_difference": -0.167, "mean_absolute_difference_as_percent_of_the_mean_size": 13.7, "mean_absolute_difference_in_changes_between_members_as_percent_of_their_mean_size": 12.9}}}, {"quantity": "the reaction energy, in eV", "methods_and_checks": ["Plane-wave PAW DFT, with waves that fade out about a cutoff of 510 eV and end at 561, the one k-point (¼, ¼, ¼) and 0.01 eV of Gaussian smearing. A learned potential proposed each route, and r²SCAN and HSE06 each relaxed its ends and its elastic band, unless a member's note says otherwise. The other hybrids are single points on HSE06's path, and the other functionals on r²SCAN's. Each member has its own lowest route, so the partner atoms can differ, as well as what the series changes. A route has a start and an end. Each is this route's own local minimum, with the reactants or the products side by side, and their lowest form can lie well under it. Against 10 measured activation energies of H₂'s reaction with dangling bonds and of the H's loss, with zero-point terms, HSE06 was 0.35 eV off on average (16% of their size). That missed our marks, but beat predicting no change between like cases. The others' mean misses were: HISS 0.36 eV (17%), r²SCAN 0.39 eV (18%). At the Si and Ge of a channel, its barriers counted from H₂ in the gas were on average 0.33 eV too low (21%), and its energies to free an H atom 0.48 eV too high (18%). Some of the measured barriers count from H₂ dissolved in the oxide, which could move that first error by 0.1 eV (6%) either way. Those are all in Si, SiGe, SiC or SiO₂, and no other material's, passivant's or step's energy was checked."], "members": [{"member": "at a depth of 0.6 Å (O135, which was bonded to one Al, one Ga and one In)", "note": "In r²SCAN another route's end, with the products placed otherwise, lies 0.21 eV under this one's, so the barrier from there is that much higher.", "HSE06": 0.83, "HISS": 0.98, "r²SCAN": 1.0}, {"member": "at a depth of 1.7 Å (O109, which was bonded to two In and two Zn)", "HSE06": -0.09, "HISS": 0.03, "r²SCAN": -0.07}, {"member": "at a depth of 2.4 Å (O76, which was bonded to two In, one Ga and one Zn)", "note": "In HSE06 and r²SCAN an atom over 5 Å away moves by over 0.4 Å between the ends, so the energies may include a change in the stack itself. In r²SCAN the program warned that an end may lie above its minimum, which would make the barrier from it too low. The two paths differ in whether Al170–O222 changes, so some of the functionals' spread may come from that.", "HSE06": -0.18, "HISS": 0.01, "r²SCAN": -0.15}], "agreement": {"margin": 0.05, "all methods": {"on_each_member's_sign": {"agree": 1, "disagree": 0, "too_close_to_tell": 2}, "on_each_pair's_order": {"agree": 2, "disagree": 0, "too_close_to_tell": 1}}, "HISS against HSE06": {"on_each_member's_sign": {"agree": 1, "disagree": 0, "too_close_to_tell": 2}, "on_each_pair's_order": {"agree": 2, "disagree": 0, "too_close_to_tell": 1}, "mean_difference": 0.153, "mean_absolute_difference_as_percent_of_the_mean_size": 41.8, "mean_absolute_difference_in_changes_between_members_as_percent_of_their_mean_size": 6.9}, "r²SCAN against HSE06": {"on_each_member's_sign": {"agree": 3, "disagree": 0}, "on_each_pair's_order": {"agree": 3, "disagree": 0}, "mean_difference": 0.0733, "mean_absolute_difference_as_percent_of_the_mean_size": 20.0, "mean_absolute_difference_in_changes_between_members_as_percent_of_their_mean_size": 14.9}}}]}